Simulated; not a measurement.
{"formula": "RbNa2MnCl6", "space_group": "P1", "property": "effective masses", "method": {"name": "r²SCAN+U+rVV10 without spin–orbit coupling or phonons, as the bare bands' conductivity masses, averaged over each edge's carriers at 300 K", "program": "The DFT code and BoltzTraP2 26.3.1"}, "notes": ["A carrier's mass is the harmonic mean over directions.", "The distance to the next band is the least at one k-point, among the states within 0.1 eV of the edge.", "A density-of-states mass is that of one band with both spins which would hold as many carriers.", "The moments are held in their order, which a real crystal may have lost at 300 K. Another order, even of nearly the same energy, can halve or double a heavy mass.", "These masses can depend strongly on the U, and with the same U two codes differed by a quarter in one of our tests. Real carriers in such a crystal may hop as small polarons, which are left out.", "Coordinates of k are in the reciprocal axes of the conventional cell.", "The remaining notes are on the crystal's structure and ground state.", "In our tests on five chlorides and bromides, the gap in r²SCAN with a U was up to 1.5 eV too narrow.", "r²SCAN+U+rVV10 can choose the wrong magnetic order, or give one to a crystal that really has none."], "caution": "Some of these results are doubtful; see the notes after them.", "values": {"electron_mass_mₑ": 12, "electron_masses_by_direction_mₑ": {"at 2° from a": 5.4, "at 19° from [01−1]": 27, "at 19° from the normal to the ab plane": 42}, "electron_density_of_states_mass_mₑ": 5.8, "effective_density_of_conduction_states_at_300_K_per_cm3": 3.5e+20, "conduction_bottom_at": "zone-boundary point k = (0.5, 0.5, 0.5)", "distance_to_the_next_conduction_band_of_its_spin_eV": 4.76, "distance_to_the_conduction_bottom_of_the_other_spin_eV": 2.74, "hole_mass_mₑ": 11, "hole_masses_by_direction_mₑ": {"at 18° from the normal to the ac plane": 5.2, "at 19° from the normal to the ab plane": 20, "at 10° from [111]": 24}, "hole_density_of_states_mass_mₑ": 5.4, "effective_density_of_valence_states_at_300_K_per_cm3": 3.1e+20, "valence_top_at": "zone-boundary point k = (0, 0, 0.5)", "distance_to_the_next_valence_band_of_its_spin_eV": 0.43, "distance_to_the_valence_top_of_the_other_spin_eV": 0.44}, "structure": {"cell": {"a": 6.731, "b": 6.911, "c": 7.352, "alpha": 89.7, "beta": 62.16, "gamma": 63.04}, "sites": [["Rb", "1a", 0, 0, 0], ["Na", "1a", 0.5697, 0.7231, 0.176], ["Na", "1a", 0.6117, 0.178, 0.5994], ["Mn", "1a", 0.9472, 0.5211, 0.5965], ["Cl", "1a", 0.1039, 0.5318, 0.8198], ["Cl", "1a", 0.1043, 0.7302, 0.3836], ["Cl", "1a", 0.3954, 0.1392, 0.3822], ["Cl", "1a", 0.5517, 0.9109, 0.8511], ["Cl", "1a", 0.7112, 0.3793, 0.8365], ["Cl", "1a", 0.8086, 0.4523, 0.378]], "relaxed_in": "r²SCAN+U+rVV10 (U = 1.7 eV on Mn)", "starting_structure": "a calculated one from the Alexandria database"}, "ground_state": {"method": "r²SCAN+U+rVV10", "program": "dft", "energy_above_hull_meV_per_atom": 87, "magnetic_order": "ferromagnetic", "kind_of_order_is_decided_in_this_method": false}, "notes_on_the_results": {"notes": ["The gap of these bands, 0.64 eV, is well under HSE06's, 1.72, but HSE06 can overstate the gaps of such compounds, so either may be the nearer.", "The remaining notes are on the crystal's structure and ground state.", "The magnetic order is undecided, since the lowest states are too close to rank with confidence.", "The gap depends on the order: in r²SCAN+U+rVV10 and on the same k-points, another state, with opposed spins and no net moment, has a gap that is 0.09 eV wider."], "on_the_method": {"known_error": "We have no test on magnets or on bands as narrow as its electrons' and holes', whose masses depend strongly on the functional and the U, and whose real carriers often hop as small polarons."}}, "run_times": {"this_property": ["r²SCAN+U+rVV10 single point with band energies, 4 runs (10 atoms, 144 k-points, spin-polarised): from 43 s (bands at 112 k-points) to 96 s (bands at 301 k-points) on 16 vCPUs (Intel Xeon), summing to 4.6 min.", "BoltzTraP2, band interpolation and Boltzmann transport (10 atoms, 3 bands, 373 irreducible k-points): 4 s on 4 vCPUs (Intel Xeon).", "Together these used 74 vCPU-minutes."]}}